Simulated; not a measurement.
{"formula": "Ba2Y3Se6", "space_group": "C2/m", "property": "plasma frequency and Fermi velocity", "method": {"name": "r²SCAN+rVV10", "program": "The DFT code and BoltzTraP2 26.3.1", "known_error": "In our tests on 28 metals, its plasma frequencies missed the measured ones by 13% in the median and were mostly too high, most of all in the magnets Fe and FeSn, at 1.7 and 2.6 times the measured."}, "notes": ["BoltzTraP2 interpolated the bands from 185 irreducible k-points. The sums over the Fermi surface are at 300 K, without spin–orbit coupling. The plasma frequency is Drude's, unscreened. All electrons are taken to have one mean free path λ, which isn't calculated. Correlations that make electrons heavier are left out."], "structure": {"cell": {"a": 7.209, "b": 12.48, "c": 7.856, "beta": 107.8}, "sites": [["Ba", "4g", 0, 0.1669, 0], ["Y", "2c", 0, 0, 0.5], ["Y", "4h", 0, 0.3342, 0.5], ["Se", "4i", 0.2635, 0, 0.2856], ["Se", "8j", 0.2386, 0.1657, 0.7132]], "relaxed_in": "r²SCAN+rVV10", "starting_structure": "a calculated one from the Alexandria database"}, "values": {"plasma_frequency_eV": 2.48, "rms_fermi_velocity_1e5_m_per_s": 5.15, "resistivity_times_mean_free_path_1e-16_ohm_m2": 42.0, "lowest_plasma_frequency_eV": 2.28, "highest_plasma_frequency_eV": 2.65, "resistivity_times_mean_free_path_along_best_axis_1e-16_ohm_m2": 37.0, "resistivity_times_mean_free_path_along_worst_axis_1e-16_ohm_m2": 47.9}, "ground_state": {"method": "r²SCAN+rVV10", "program": "dft", "energy_above_hull_meV_per_atom": 31, "magnetic_order": "none"}, "notes_on_the_results": {"notes": ["The plasma frequency is 2.65 eV at 5° from the normal to the bc plane, 2.51 along b and 2.28 at 5° from c, with a root mean square of 2.48. On their own k-mesh, these sums have 0.27 states per eV and atom at the Fermi level.", "The resistivity times λ is 37.0 × 10⁻¹⁶ Ω m² at 7° from the normal to the bc plane, 42.6 along b and 47.9 at 7° from c, with a harmonic mean of 42.0."]}, "run_times": {"this_property": ["r²SCAN+rVV10 single point with band energies, 3 runs (11 atoms, 160 k-points): from 16 s (bands at 75 k-points) to 28 s (bands at 320 k-points) on 16 vCPUs (AMD EPYC), summing to 62 s.", "BoltzTraP2, band interpolation and Boltzmann transport, 2 runs (11 atoms, 3 bands): 3 s (75 irreducible k-points) and 3 s (185 irreducible k-points) on 4 vCPUs (Intel Xeon).", "Together these used 17 vCPU-minutes."]}}